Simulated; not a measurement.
{"formula": "TaRuSb", "space_group": "F-43m", "property": "thermal expansion", "method": {"name": "the quasi-harmonic approximation to first order (Grüneisen's relation), by finite displacements in r²SCAN", "program": "The DFT code for the forces and stresses, with our own scripts for the phonons and their sums", "known_error": "In our test of r²SCAN on 31 insulators without moments, mostly simple and all bonded in three dimensions, the mean coefficient near 300 K was typically 9% from the measured one, and nine in ten were within 20%."}, "notes": ["The phonons are frozen waves at 2 special wavevectors, in supercells of up to 12 atoms, with the crystal pulled and pushed by up to 0.8%.", "The modes and the stiffness are kept as at 0 K, so above 300 K a real crystal's coefficient usually rises further than these do.", "The full quasi-harmonic approximation, which lets the crystal soften as it swells and here, as a simplification, takes each frequency as a straight line in the strain, tends to overshoot in insulators.", "In our test, a finer set of wavevectors typically moved the Grüneisen parameter of a group of modes by under 0.1, but by up to 0.4, and its mean frequency by up to 6%.", "The listed modes are at the volume of 0 K, and their Grüneisen parameters are for pressure from all sides. A single mode's is less sure than a group's, above all at a low frequency.", "Left out are defects, melting and other changes of phase, and any anharmonicity beyond the modes' shift with strain.", "A mean coefficient is over the directions, and at one temperature unless a range is named. The bulk moduli are Reuss's bound. Those at 0 and 300 K are the static lattice's at those temperatures' volumes, so they have only the softening that comes from swelling. The modes are grouped by frequency, and their Grüneisen parameters are weighted by heat capacity. Those, the thermal pressures and any compliances are at the volume of 0 K with zero-point motion, and the mean coefficient is the thermal pressure over three times the modulus there.", "Wavevectors q are in the reciprocal axes of the conventional cell.", "The values leave out spin–orbit coupling."], "caution": "The crystal's structure or ground state is in some doubt; see the notes after the results.", "values": {"mean_linear_expansion_at_300_K_1e-6_per_K": 5.7, "mean_linear_expansion_by_temperature_1e-6_per_K": {"100 K": 3.7, "200 K": 5.3, "300 K": 5.7, "400 K": 5.9, "500 K": 6.0, "700 K": 6.0, "1000 K": 6.1, "1300 K": 6.1}, "mean_linear_expansion_from_300_to_1000_K_1e-6_per_K": 6.0, "fully_quasi_harmonic_expansion_at_300_K_1e-6_per_K": 5.9, "mean_gruneisen_parameter_at_300_K": 1.63, "mean_frequency_by_third_of_the_modes_cm-1": {"lowest": 105, "middle": 167, "highest": 237}, "gruneisen_parameter_by_third_of_the_modes": {"lowest": 1.4, "middle": 1.6, "highest": 1.9}, "part_of_mean_expansion_by_third_of_the_modes_1e-6_per_K": {"lowest": 1.7, "middle": 1.9, "highest": 2.1}, "thermal_pressure_at_300_K_MPa_per_K": 3.3, "zero_point_swelling_percent_of_volume": 0.23, "volume_at_300_K_Å3_per_atom": 19.53, "density_at_300_K_g_per_cm3": 11.44, "static_bulk_modulus_GPa": 192, "bulk_modulus_at_0_K_GPa": 190, "bulk_modulus_at_300_K_GPa": 187, "heat_capacity_at_constant_pressure_at_300_K_J_per_K_mol_atoms": 23.7, "specific_heat_at_300_K_J_per_g_K": 0.176, "calculated_wavevectors": [{"at": "q = (1/4, 1/4, 1/4)", "percent_of_zone": 25.0, "modes_as_cm-1_and_gruneisen_parameter": [[61, 0.9], [61, 0.9], [111, 1.7], [159, 1.9], [159, 1.9], [172, 1.72], [230, 1.98], [230, 1.98], [275, 1.47]]}, {"at": "q = (3/4, 1/4, 1/4)", "percent_of_zone": 75.0, "modes_as_cm-1_and_gruneisen_parameter": [[106, 1.5], [109, 1.3], [127, 1.7], [152, 1.3], [167, 1.7], [185, 1.46], [225, 2.2], [225, 1.96], [254, 1.61]]}]}, "structure": {"cell": {"a": 6.153}, "sites": [["Ta", "4a", 0, 0, 0], ["Ru", "4c", 0.25, 0.25, 0.25], ["Sb", "4b", 0.5, 0.5, 0.5]], "relaxed_in": "r²SCAN", "starting_structure": "a calculated one from the Materials Project"}, "ground_state": {"method": "r²SCAN", "program": "dft", "energy_above_hull_meV_per_atom": 0, "magnetic_order": "none"}, "notes_on_the_results": {"notes": ["The wavevectors were chosen by the learned potentials PET-OMAD and PET-MAD, which give 7.5 and 6.8 × 10⁻⁶/K for the mean coefficient at 300 K, on structures that the potentials relaxed and DFT didn't. In our tests such a set typically missed a denser one's mean coefficient by 1%, and one time in ten by 4%.", "No mode at these wavevectors has a negative Grüneisen parameter.", "In DFT the crystal has no imaginary mode at the wavevectors that were calculated for these numbers, near the volume that zero-point motion gives it. It is stable throughout the zone in the learned potentials PET-OMAD, PET-MAD and PET-OMat, on structures that the potentials relaxed and DFT didn't.", "A separate calculation of its harmonic spectrum, by frozen waves, found no imaginary mode at its own wavevectors.", "The remaining notes are on the crystal's structure and ground state.", "Without spin–orbit coupling, a narrow gap in r²SCAN of a compound of Sb, Te, Hg or Tl can be too wide as well as too narrow."]}, "run_times": {"this_property": ["The learned potential PET-OMAD, relaxation, and quasi-harmonic phonons in supercells (3-atom unit cell): 32 s on 4 vCPUs (Intel Xeon).", "The learned potential PET-MAD, relaxation, and quasi-harmonic phonons in supercells (3-atom unit cell): 33 s on 4 vCPUs (Intel Xeon).", "The learned potential PET-OMat, relaxation, and quasi-harmonic phonons in supercells (3-atom unit cell): 27 s on 4 vCPUs (Intel Xeon).", "r²SCAN single point, 24 runs: from 3 s (3 atoms, 7×7×7 k-mesh) to 66 s (12 atoms, 96 k-points) on 4 vCPUs, summing to 13 min.", "Together these used 58 vCPU-minutes."]}}